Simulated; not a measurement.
{"material": "Fm-3m HfN(100) on P6/mmm YSi₂(10-10)", "family": "joints between two conductors", "design": {"substrate": "YSi2 P6/mmm", "film": "HfN", "fit": 1}, "method": "One abrupt interface between two stoichiometric slabs in vacuum, at 0 K, with the film strained to the substrate. Indices are on the axes of each space group's standard setting. Each crystal was relaxed beforehand in r²SCAN+rVV10 in VASP. The learned potential PET-MAD ranked its faces and endings, and with D3 chose the arrangement, and but for magnetic metals and some other magnets set the film's thinning and inner displacements and each slab's far face, which DFT holds as they are. r²SCAN+rVV10 in our DFT code (PAW, 480 eV, dipole correction) relaxed up to 6 Å on each side of the interface, and the same atoms of each slab alone, for up to three pairs of endings. The values are those of the pair with the highest work of separation less the cost of its two cuts, which is the potential's less what the bare slabs gain in DFT.", "check_against_measurements": {"summary": "The works were compared with published values for 30 pairs. The 6 pairs of solid elements, whose values rest on estimated surface energies, were 0.27 J/m² off (root mean square), but the 24 of a metal on a carbide, nitride or boride, mostly measured as liquid drops and then raised by 28% (the median by which the solid metals' calculated surface energies exceed their liquids' measured surface tensions), were 1.3 J/m² too high on average, and their differences hardly beat predicting none (1.15 against 1.26 J/m²). The work functions of 41 faces, nearly all of elements, were 0.31 eV off, and 0.11 eV too low on average. Works between other compounds, and the distance, are unchecked. About a fifth of the library was added after this comparison: most of its magnets, ordered alloys and semimetals, every crystal of over 24 atoms, and those with Pr, Nd or a noble gas.", "properties": {"work of separation": {"bar": "missed, with an error in a change of 1.18 J/m², against a bar of 0.45 and 1.44 for predicting no change", "least_change_taken_as_resolved": "1.45 J/m²"}, "contact potential": {"bar": "missed, with an error in a change of 0.41 eV, against a bar of 0.30 and 0.82 for predicting no change", "least_change_taken_as_resolved": "0.45 eV"}}}, "warnings": ["Nothing tests how far the two crystals would react in time, or whether this interface could be grown. Other faces, endings or oxygen contents can give very different values."], "substrate": {"formula": "YSi2", "space_group": "P6/mmm", "lattice_lengths_A": [4.067, 4.067, 3.975], "face": "(10-10)", "cells_in_the_ending": 1, "outer_planes_before_relaxing": "Si, Y at 1.2 Å, Si at 2.3 Å", "on_the_relaxed_bare_face": "each element's outermost atom lies at a depth of 0.0 Å for Si and 1.1 Å for Y", "bare_work_function_eV": 4.57}, "film": {"formula": "HfN", "space_group": "Fm-3m", "lattice_lengths_A": [4.514, 4.514, 4.514], "face": "(100)", "cells_in_the_ending": 1, "outer_planes_before_relaxing": "HfN, HfN at 2.3 Å", "on_the_relaxed_bare_face": "each element's outermost atom lies at a depth of 0.0 Å for N and 0.2 Å for Hf", "note": "The lattice lengths are the unstrained crystal's, and the bare levels the strained film's.", "bare_work_function_eV": 2.17}, "fit": "8 cells of HfN(100) on 5 of YSi₂(10-10), with [010] along [1-21-6], in 80.8 Å² and 156 atoms; the film is strained by +0.7% and −1.5% in the plane and +0.4% along its normal", "values": {"work_of_separation_J_per_m2": 1.87, "shortest_distance_across_A": 2.1, "contact_potential_eV": -2.4}, "standard_errors": {}, "definitions": {"work_of_separation_J_per_m2": "The energy to part the interface into two relaxed slabs, with the film still strained.", "shortest_distance_across_A": "The shortest distance between an atom of the substrate and one of the film.", "contact_potential_eV": "The film's work function less the substrate's, on the bare faces that join."}, "search": ["the learned potential PET-MAD, with D3's dispersion, relaxed 32 placings, and has a work of separation of 1.66 J/m² for this one", "YSi₂ ends, before relaxing and in one cell of its face, in Si, Y at 1.2 Å, Si at 2.3 Å", "HfN ends, before relaxing and in one cell of its face, in HfN, HfN at 2.3 Å"], "other_endings": [], "bonding": "shortest distance across 2.10 Å (N–Si, the film's atom first); contacts within 1.17 times their covalent radii and 0.7 Å of both atoms' shortest: N–Si 1.2 per nm² at 2.10 Å, Hf–Si 9.9 per nm² at 2.65–3.03 Å", "structure": {"cell_A": [[-7.951, 4.067, 0.0], [-3.975, -8.133, 0.0], [0.0, 0.0, 40.32]], "symbols": "Si Y Si Si Y Si Si Y Si Si Y Si Si Y Si Si Y Si Si Y Si Si Y Si Si Y Si Si Y Si Si Y Si Si Y Si Si Y Si Si Y Si Si Y Si Si Y Si Si Y Si Si Y Si Si Y Si Si Y Si Hf N Hf N Hf N Hf N Hf N Hf N Hf N Hf N Hf N Hf N Hf N Hf N Hf N Hf N Hf N Hf N Hf N Hf N Hf N Hf N Hf N Hf N Hf N Hf N Hf N Hf N Hf N Hf N Hf N Hf N Hf N Hf N Hf N Hf N Hf N Hf N Hf N Hf N Hf N Hf N Hf N Hf N Hf N Hf N Hf N Hf N Hf N Hf N", "substrate_atoms": 60, "positions_from_the_learned_potential_A": [[-5.96, -0.0, 6.88], [-7.95, -2.03, 7.96], [-5.96, -4.07, 9.15], [-5.96, -2.04, 10.36], [-7.95, -4.07, 11.56], [-5.96, -2.03, 12.67], [-5.96, -0.0, 13.85], [-7.95, -2.03, 14.99], [-5.99, -4.03, 16.18], [-5.96, -2.04, 17.45], [-7.99, -3.98, 18.39], [-5.99, -2.02, 20.11], [-9.94, -4.07, 6.88], [-7.95, 2.03, 7.96], [-5.96, -0.0, 9.15], [-5.96, 2.03, 10.36], [-7.95, -0.0, 11.56], [-5.96, 2.03, 12.67], [-9.94, -4.07, 13.85], [-7.93, 2.03, 14.96], [-5.93, -0.04, 16.18], [-5.99, 2.04, 17.31], [-7.9, -0.01, 18.4], [-5.76, 1.95, 19.56], [-1.99, -0.0, 6.88], [-3.97, -2.03, 7.96], [-9.94, -0.0, 9.15], [-1.99, -2.04, 10.36], [-3.98, -4.07, 11.56], [-1.99, -2.03, 12.67], [-1.99, -0.0, 13.85], [-3.98, -2.03, 15.0], [-1.99, -4.06, 16.15], [-1.87, -2.04, 17.32], [-4.03, -4.06, 18.39], [-2.07, -2.23, 19.57], [-5.96, -4.07, 6.88], [-7.95, -6.1, 7.96], [-1.99, -0.0, 9.15], [-5.96, -6.1, 10.36], [-3.98, -0.0, 11.56], [-5.96, -6.1, 12.67], [-5.96, -4.07, 13.85], [-3.98, 2.04, 14.97], [-1.93, -0.01, 16.18], [-5.95, -6.11, 17.31], [-3.94, -0.09, 18.41], [-6.15, -5.98, 19.56], [-9.94, -0.0, 6.88], [-3.97, -6.1, 7.96], [-9.94, -4.07, 9.15], [-9.94, -2.04, 10.36], [-0.0, -0.0, 11.56], [-9.94, -2.03, 12.67], [-9.94, -0.0, 13.85], [-4.0, -6.09, 14.96], [-10.0, -4.06, 16.18], [-10.06, -2.03, 17.32], [-0.02, 0.01, 19.12], [-9.86, -1.87, 19.57], [-5.0, -5.05, 33.24], [-6.0, -7.09, 33.44], [-6.0, -7.09, 31.07], [-5.01, -5.06, 31.09], [-5.01, -5.06, 28.82], [-6.0, -7.09, 28.82], [-6.0, -7.09, 26.55], [-5.01, -5.06, 26.59], [-5.0, -5.04, 24.33], [-5.99, -7.08, 24.23], [-2.06, 1.0, 21.98], [-4.95, -5.01, 22.15], [-8.98, -3.02, 33.24], [-9.97, -5.05, 33.44], [-9.98, -5.06, 31.07], [-8.98, -3.02, 31.09], [-8.99, -3.02, 28.82], [-9.98, -5.06, 28.82], [-9.98, -5.06, 26.55], [-8.98, -3.02, 26.59], [-8.97, -3.04, 24.33], [-6.01, 3.06, 24.23], [-9.94, -5.02, 21.98], [-8.94, -3.08, 22.15], [-2.02, -4.04, 33.24], [-3.02, -6.07, 33.44], [-3.02, -6.07, 31.07], [-2.03, -4.04, 31.09], [-2.03, -4.04, 28.82], [-3.02, -6.07, 28.82], [-3.02, -6.08, 26.55], [-2.03, -4.04, 26.6], [-2.03, -4.04, 24.34], [-3.01, -6.08, 24.23], [-3.07, -6.05, 21.97], [-2.03, -4.04, 22.18], [-3.02, -0.99, 33.24], [-4.01, -3.02, 33.44], [-4.01, -3.02, 31.07], [-3.02, -0.99, 31.09], [-3.02, -0.99, 28.82], [-4.02, -3.02, 28.82], [-4.01, -3.02, 26.56], [-3.02, -0.99, 26.59], [-3.04, -0.98, 24.33], [-4.01, -3.0, 24.2], [-3.93, -2.95, 21.86], [-3.06, -0.93, 22.15], [-6.0, -2.0, 33.24], [-6.99, -4.04, 33.44], [-7.0, -4.04, 31.07], [-6.0, -2.01, 31.09], [-6.0, -2.01, 28.82], [-7.0, -4.04, 28.82], [-6.99, -4.04, 26.56], [-6.0, -2.01, 26.57], [-6.0, -2.01, 24.31], [-6.98, -4.04, 24.2], [-6.92, -4.12, 21.85], [-6.0, -2.01, 22.11], [-6.99, 1.05, 33.24], [-7.99, -0.99, 33.44], [-7.99, -0.99, 31.07], [-6.99, 1.04, 31.09], [-7.0, 1.04, 28.82], [-7.99, -0.99, 28.82], [-7.99, -0.99, 26.56], [-7.0, 1.04, 26.59], [-7.01, 1.02, 24.33], [-7.99, -1.01, 24.2], [-8.08, -1.07, 21.87], [-7.05, 0.99, 22.15], [-4.01, -8.1, 33.24], [-1.03, -2.0, 33.44], [-1.03, -2.01, 31.07], [-4.01, -8.11, 31.09], [-4.02, -8.11, 28.82], [-1.03, -2.01, 28.82], [-1.03, -2.01, 26.55], [-4.01, -8.11, 26.56], [-4.02, -8.11, 24.3], [-1.04, -2.0, 24.24], [-8.94, 2.04, 21.99], [-4.01, -8.11, 21.95], [-7.99, -6.07, 33.24], [-5.0, 0.03, 33.44], [-5.01, 0.03, 31.07], [-7.99, -6.07, 31.09], [-7.99, -6.07, 28.82], [-5.01, 0.03, 28.82], [-5.01, 0.03, 26.56], [-7.99, -6.07, 26.6], [-7.99, -6.08, 24.34], [-5.03, 0.03, 24.2], [-5.09, 0.11, 21.84], [-7.99, -6.08, 22.18]], "relaxed_positions_A": [[-5.96, -0.0, 6.88], [-7.95, -2.03, 7.96], [-5.96, -4.07, 9.15], [-5.96, -2.04, 10.36], [-7.95, -4.07, 11.56], [-5.96, -2.03, 12.67], [-5.96, 0.0, 13.85], [-7.94, -2.02, 15.0], [-6.0, -4.04, 16.16], [-5.96, -2.02, 17.41], [-7.97, -3.93, 18.32], [-5.97, -2.01, 20.03], [-9.94, -4.07, 6.88], [-7.95, 2.03, 7.96], [-5.96, -0.0, 9.15], [-5.96, 2.03, 10.36], [-7.95, -0.0, 11.56], [-5.96, 2.03, 12.67], [-9.94, -4.07, 13.85], [-7.93, 2.05, 14.99], [-5.93, 0.0, 16.16], [-6.0, 2.08, 17.33], [-7.9, 0.02, 18.33], [-5.54, 2.02, 19.57], [-1.99, -0.0, 6.88], [-3.97, -2.03, 7.96], [-9.94, -0.0, 9.15], [-1.99, -2.04, 10.36], [-3.98, -4.07, 11.56], [-1.99, -2.03, 12.67], [-1.99, 0.0, 13.85], [-3.98, -2.03, 15.0], [-1.99, -4.06, 16.13], [-1.91, -2.05, 17.3], [-4.03, -4.06, 18.32], [-2.06, -2.22, 19.54], [-5.96, -4.07, 6.88], [-7.95, -6.1, 7.96], [-1.99, -0.0, 9.15], [-5.96, -6.1, 10.36], [-3.98, -0.0, 11.56], [-5.96, -6.1, 12.67], [-5.96, -4.07, 13.85], [-3.98, 2.04, 14.96], [-1.93, -0.0, 16.17], [-5.94, -6.12, 17.33], [-3.96, -0.1, 18.32], [-6.38, -6.04, 19.57], [-9.94, -0.0, 6.88], [-3.97, -6.1, 7.96], [-9.94, -4.07, 9.15], [-9.94, -2.04, 10.36], [-0.0, -0.0, 11.56], [-9.94, -2.03, 12.67], [-9.94, 0.0, 13.85], [-3.99, -6.1, 14.99], [-10.0, -4.04, 16.17], [-10.02, -1.99, 17.3], [-0.01, 0.02, 18.85], [-9.87, -1.82, 19.55], [-4.98, -5.06, 33.23], [-5.97, -7.1, 33.43], [-5.98, -7.1, 31.07], [-4.98, -5.06, 31.08], [-4.98, -5.06, 28.81], [-5.98, -7.1, 28.81], [-5.98, -7.1, 26.51], [-4.98, -5.07, 26.61], [-4.98, -5.02, 24.31], [-5.97, -7.09, 24.21], [-2.02, 1.01, 21.96], [-4.94, -5.02, 22.13], [-8.95, -3.03, 33.23], [-9.95, -5.06, 33.43], [-9.95, -5.07, 31.07], [-8.96, -3.03, 31.08], [-8.96, -3.03, 28.81], [-9.95, -5.06, 28.81], [-9.96, -5.06, 26.51], [-8.96, -3.03, 26.61], [-8.92, -3.03, 24.31], [-5.99, 3.06, 24.2], [-9.93, -5.04, 21.96], [-8.92, -3.08, 22.13], [-2.0, -4.05, 33.23], [-2.99, -6.08, 33.43], [-2.99, -6.08, 31.07], [-2.0, -4.05, 31.08], [-2.0, -4.05, 28.81], [-3.0, -6.08, 28.81], [-3.0, -6.09, 26.51], [-2.0, -4.05, 26.62], [-2.0, -4.05, 24.31], [-2.99, -6.09, 24.2], [-3.03, -6.06, 21.95], [-2.0, -4.05, 22.15], [-2.99, -1.0, 33.23], [-3.98, -3.03, 33.43], [-3.99, -3.03, 31.07], [-2.99, -1.0, 31.08], [-3.0, -1.0, 28.81], [-3.99, -3.03, 28.81], [-3.99, -3.02, 26.52], [-2.99, -1.0, 26.61], [-3.04, -1.0, 24.31], [-3.98, -3.02, 24.15], [-3.93, -2.96, 21.81], [-3.03, -0.94, 22.13], [-5.97, -2.01, 33.23], [-6.97, -4.05, 33.43], [-6.97, -4.05, 31.07], [-5.98, -2.01, 31.08], [-5.98, -2.01, 28.81], [-6.97, -4.05, 28.81], [-6.97, -4.05, 26.52], [-5.98, -2.01, 26.61], [-5.98, -2.01, 24.29], [-6.96, -4.06, 24.15], [-6.91, -4.11, 21.8], [-5.98, -2.01, 22.13], [-6.97, 1.04, 33.23], [-7.96, -1.0, 33.43], [-7.96, -1.0, 31.07], [-6.97, 1.04, 31.08], [-6.97, 1.04, 28.81], [-7.97, -1.0, 28.81], [-7.96, -1.01, 26.52], [-6.97, 1.04, 26.61], [-6.98, 0.99, 24.31], [-7.97, -1.01, 24.15], [-8.03, -1.07, 21.81], [-7.02, 0.99, 22.13], [-3.99, -8.11, 33.23], [-1.0, -2.01, 33.43], [-1.01, -2.02, 31.07], [-3.99, -8.11, 31.08], [-3.99, -8.11, 28.81], [-1.01, -2.01, 28.81], [-1.01, -2.01, 26.51], [-3.99, -8.11, 26.6], [-3.99, -8.11, 24.31], [-1.01, -2.01, 24.2], [-8.93, 2.03, 21.96], [-3.99, -8.12, 21.97], [-7.96, -6.08, 33.23], [-4.98, 0.02, 33.43], [-4.98, 0.02, 31.07], [-7.96, -6.08, 31.08], [-7.97, -6.08, 28.81], [-4.98, 0.02, 28.81], [-4.99, 0.02, 26.52], [-7.97, -6.08, 26.62], [-7.97, -6.08, 24.31], [-4.99, 0.03, 24.15], [-5.04, 0.08, 21.8], [-7.96, -6.08, 22.16]], "largest_force_eV_per_A": 0.078}, "run_times": ["structure search with the learned potential PET-MAD and D3 (156 atoms): 186 s on 16 vCPUs (AMD EPYC).", "r²SCAN+rVV10 relaxation of a slab in our DFT code, 3 runs (60 to 156 atoms): 58 to 1,959 s each on 16 vCPUs (Intel Xeon).", "r²SCAN+rVV10 single point of a slab in our DFT code, 3 runs (60 to 156 atoms): 29 to 352 s each on 16 vCPUs (AMD EPYC, Intel Xeon)."]}